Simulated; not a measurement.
{"material": "amorphous As₇Se₆₅Te₂₈", "nominal_atomic_percent": {"As": 7.0, "Se": 65.0, "Te": 28.0}, "how_its_cells_were_made": "A learned potential (a NEP) cooled 6 melts of about 100 atoms (starting temperature 1200 K) at 0.7 K/ps, under 0.3 GPa, and another, PET-MAD, annealed them. VASP, in r²SCAN+rVV10 without spin, then relaxed each glass's atoms and volume at 0 K. The melts were cooled under a load, which was chosen to bring six trial glasses near their measured densities. So fast a quench leaves more disorder than a real glass has, and the composition may really crystallise or unmix.", "cell": "Number 1 of 6. One cell's values scatter about the glass's.", "atoms_in_the_cell": {"As": 6, "Se": 64, "Te": 28}, "structure": {"method": "A learned potential's quench, last relaxed in r²SCAN+rVV10 by our DFT code.", "cubic_cell_side_angstrom": 14.574, "positions_angstrom": {"As": [[4.61, 9.56, 6.18], [5.26, 7.64, 8.88], [12.92, 6.29, 11.33], [1.62, 3.9, 1.79], [2.11, 11.0, 9.31], [8.14, 8.96, 6.02]], "Se": [[5.31, 7.36, 3.05], [2.18, 1.76, 10.85], [7.28, 13.03, 8.66], [6.41, 1.31, 6.52], [11.44, 2.8, 5.87], [1.89, 0.6, 12.89], [4.97, 5.03, 3.15], [13.38, 10.25, 2.49], [0.68, 6.11, 9.1], [13.57, 4.8, 3.86], [6.95, 2.71, 14.11], [7.31, 8.34, 0.27], [2.83, 4.54, 3.89], [4.11, 12.55, 6.42], [3.84, 12.33, 1.37], [12.77, 10.76, 13.18], [9.8, 9.12, 4.27], [13.21, 2.23, 10.67], [3.32, 3.68, 7.94], [6.53, 10.39, 4.96], [5.42, 4.46, 8.56], [3.43, 3.73, 0.14], [3.07, 13.3, 4.41], [9.41, 4.73, 10.79], [0.66, 3.49, 11.17], [10.5, 5.97, 6.16], [7.51, 14.0, 1.75], [1.78, 8.14, 4.49], [12.7, 13.61, 0.98], [5.58, 13.22, 12.81], [11.7, 0.53, 6.08], [10.79, 6.53, 10.21], [10.82, 0.42, 9.28], [2.09, 11.69, 12.76], [1.18, 9.76, 7.45], [9.53, 12.35, 13.92], [11.21, 4.23, 2.06], [2.01, 7.55, 7.86], [5.88, 3.69, 10.79], [11.76, 9.8, 11.24], [11.13, 12.66, 9.78], [2.76, 8.38, 11.55], [9.21, 0.68, 11.11], [3.91, 8.31, 1.34], [0.77, 7.59, 2.39], [11.95, 2.96, 12.5], [5.22, 7.17, 6.52], [0.42, 6.54, 14.05], [6.0, 0.94, 2.67], [13.45, 8.43, 10.27], [11.69, 2.0, 1.5], [14.54, 5.43, 5.93], [4.25, 13.34, 10.77], [5.82, 0.03, 9.6], [7.56, 4.42, 1.08], [9.17, 10.43, 7.64], [0.21, 1.96, 7.65], [10.42, 11.79, 6.15], [0.11, 12.08, 10.22], [2.58, 13.1, 8.13], [5.03, 10.06, 8.5], [7.72, 7.73, 9.18], [1.36, 1.55, 2.17], [9.44, 3.48, 8.79]], "Te": [[9.8, 5.23, 0.16], [8.5, 0.72, 14.16], [3.12, 5.98, 12.54], [0.79, 1.84, 4.86], [11.78, 13.16, 13.09], [4.67, 11.0, 13.88], [13.49, 14.47, 4.2], [7.25, 2.41, 4.35], [1.36, 9.09, 13.6], [3.9, 1.55, 6.45], [1.33, 12.47, 0.59], [0.8, 11.91, 3.79], [12.72, 10.78, 6.57], [12.5, 7.06, 13.82], [5.84, 5.79, 12.17], [8.28, 4.96, 7.09], [7.08, 10.82, 0.92], [3.97, 1.28, 14.17], [9.58, 6.59, 3.88], [11.52, 11.95, 2.5], [7.56, 9.56, 10.98], [13.56, 12.97, 8.1], [9.07, 8.43, 13.01], [12.96, 7.23, 3.15], [3.04, 9.99, 3.24], [13.62, 2.18, 14.43], [13.3, 3.99, 7.63], [8.58, 12.74, 10.95]]}}, "density": {"method": "The volume that VASP's r²SCAN+rVV10 gave after the learned potential's quench.", "known_error": "It was about 4% under the measured density in 32 chalcogenide glasses and films.", "g_per_cm3": 4.87}, "thermal_conductivity": {"method": "Calculated by the harmonic theory of Allen and Feldman, in r²SCAN+rVV10 without spin, by our plane-wave PAW DFT code. That relaxed the cell's atoms again at its volume, to 0.003 eV/Å, and found its force constants by perturbation theory, at 300 eV and Γ. They were interpolated to 4×4×4 wavevectors, with the long-ranged forces of the Born charges. A mode's diffusivity sums its couplings to the others by the heat flux, and we gave that sum's delta function a Gaussian's standard deviation of 0.32 meV, which is four spacings of the lower half of the modes. The modes have Bose–Einstein statistics, and the structure is frozen at every temperature. Anharmonicity, the long free paths of sound waves, any electrons' heat and a film's interfaces are left out.", "known_error": "It usually reads low, and it failed its check on changes. For about 35 chalcogenide glasses and films at room temperature, it gave a median of about 0.75 of the measured value, and 0.6 to 1.15 for eight in ten. Most bulk selenides read about 0.7, as did Ge₂Sb₂Te₅, the best-measured film, while one laboratory's films and two Te-rich glasses mostly read high. It followed the changes among bulk Ge–Ga–Se glasses, but among like tellurides it did worse than assuming none. Other temperatures are unchecked, and many such glasses soften or crystallise below 600 K.", "at_300_k_w_per_m_k": 0.143, "along_x_y_and_z_at_300_k_w_per_m_k": [0.146, 0.147, 0.135], "by_temperature_w_per_m_k": {"100 K": 0.134, "150 K": 0.139, "200 K": 0.141, "250 K": 0.142, "300 K": 0.143, "400 K": 0.143, "500 K": 0.143, "600 K": 0.144}}, "dielectric_response": {"method": "Perturbation theory in r²SCAN+rVV10 by our DFT code, on one shifted k-point, with the ions' part from the harmonic modes at Γ. One soft mode can dominate that part in a cell.", "known_error": "These weren't checked against measurements, and defect levels in a quenched cell's gap can inflate them. In 99 chalcogenide cells the electronic constant was a median 6% above that of a method in VASP, and the static one 9%. In this cell, the program warned that the k-points may be too few for this response.", "electronic_dielectric_constant": 13.8, "static_dielectric_constant": 28.8, "mean_born_charges_e": {"As": 2.17, "Se": -0.66, "Te": 1.03}}, "run_times": ["r²SCAN+rVV10 relaxation, perturbation theory with a field and Allen–Feldman sums in our DFT code (98 atoms): 1,537 s on 16 vCPUs (AMD EPYC)."]}